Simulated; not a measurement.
{"formula": "TlTaS3", "space_group": "Pnma", "property": "the band gap in LAK, TASK, mTASK or HLE17, semilocal stand-ins for a hybrid", "method": {"name": "a meta-GGA made for gaps, starting from the crystal as relaxed in r²SCAN", "program": "VASP 6.6.1", "settings": {"functional": "TASK"}, "run_in": "TASK", "in_general": "Each meta-GGA is self-consistent on the ground state's structure and magnetic order, without spin–orbit coupling. Against measured gaps, our mean signed errors for s–p semiconductors and for insulators over 4.5 eV were: TASK +0.1 and −0.5 eV, mTASK +0.4 and +0.5, LAK −0.2 and −2.4, HLE17 −0.3 and −1.7, and r²SCAN −0.6 and −2.5. All were low for oxides with empty d shells, and TASK averaged −0.7 in oxides and fluorides. VASP gives the levels, and our own scripts find the band edges. Any check in GPAW calls Libxc through a wrapper of our own for LAK and HLE17, and makes some of its PAW files afresh.", "caveats": ["With Tl, Pb or Bi, TASK's gaps lay 0.9 eV over the measured ones on average in our 15 tests, partly for want of spin–orbit coupling."]}, "notes": ["With Tl, Pb or Bi, TASK's gaps lay 0.9 eV over the measured ones on average in our 15 tests, partly for want of spin–orbit coupling."], "structure": {"cell": {"a": 9.34, "b": 3.519, "c": 14.456}, "sites": [["Tl", "4c", 0.0253, 0.25, 0.1726], ["Ta", "4c", 0.3389, 0.25, 0.9305], ["S", "4c", 0.2461, 0.25, 0.7875], ["S", "4c", 0.3082, 0.25, 0.5], ["S", "4c", 0.479, 0.25, 0.0982]], "relaxed_in": "r²SCAN", "starting_structure": "a measured one from the Crystallography Open Database"}, "values": {"band_gap_in_TASK_in_eV": 1.09, "excess_of_the_least_direct_gap_over_the_band_gap_in_TASK_in_eV": 0.02}, "notes_on_the_results": {"notes": ["Band gap in TASK, by VASP, on the structure that r²SCAN gave: 1.09 eV, indirect, from a point near k = (0.11, 0, 0) to a point near k = (0.28, 0, 0). At their nearest, the two edges' k-points lie 0.11 Å⁻¹ apart. The least direct gap is 1.11 eV, at a point near k = (0.11, 0, 0). Here k is in the reciprocal axes of the conventional cell.", "Band gap in r²SCAN itself, by our DFT code in the ground state: 0.72 eV, indirect, from a point near k = (0.08, 0, 0) to a point near k = (0.25, 0, 0)."]}, "run_times": {"this_calculation": ["VASP, TASK ground state and band-edge search (20 atoms, 48 k-points): 11 min on 16 vCPUs (Intel Xeon)."]}}